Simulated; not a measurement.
{"formula": "Ca2Pt3Al9", "space_group": "Cmcm", "property": "Raman spectrum", "method": {"name": "harmonic modes at Γ, from force constants by perturbation theory in r²SCAN", "program": "The DFT code, with our own scripts for the modes and their symmetries", "known_error": "In our tests on 8 metals, half of 23 measured Raman lines were met within 2.1%, but three were 13 to 15% off."}, "notes": ["The lines' areas aren't calculated.", "The k-points can move a metal's low modes far: in our tests a denser mesh raised one by half in one metal, and made a large imaginary one real in another.", "The values leave out spin–orbit coupling."], "caution": "Some of these results are doubtful; see the notes after them.", "values": {"lines_allowed_by_symmetry": 39, "strongest_line_cm-1": null, "strongest_line_percent_of_area": null, "strongest_line_efficiency_1e-9_per_cm_per_sr": null, "total_efficiency_1e-9_per_cm_per_sr": null, "lines": [{"frequency_cm-1": 98, "symmetry": "B2g", "kinetic_energy_and_motion": "Pt 96%"}, {"frequency_cm-1": 101, "symmetry": "B1g", "kinetic_energy_and_motion": "Pt 86%"}, {"frequency_cm-1": 118, "symmetry": "B3g", "kinetic_energy_and_motion": "Pt 97%"}, {"frequency_cm-1": 119, "symmetry": "B2g", "kinetic_energy_and_motion": "Pt 97%"}, {"frequency_cm-1": 120, "symmetry": "B1g", "kinetic_energy_and_motion": "Pt 92%"}, {"frequency_cm-1": 121, "symmetry": "Ag", "kinetic_energy_and_motion": "Pt 91%"}, {"frequency_cm-1": 138, "symmetry": "Ag", "kinetic_energy_and_motion": "Al 63%, Ca 32%"}, {"frequency_cm-1": 157, "symmetry": "B1g", "kinetic_energy_and_motion": "Ca 46%, Al 36%, Pt 18%"}, {"frequency_cm-1": 164, "symmetry": "Ag", "kinetic_energy_and_motion": "Ca 60%, Al 39%"}, {"frequency_cm-1": 172, "symmetry": "B3g", "kinetic_energy_and_motion": "Al 93%"}, {"frequency_cm-1": 174, "symmetry": "B1g", "kinetic_energy_and_motion": "Ca 70%, Al 29%"}, {"frequency_cm-1": 184, "symmetry": "B2g", "kinetic_energy_and_motion": "Ca 74%, Al 24%"}, {"frequency_cm-1": 194, "symmetry": "B1g", "kinetic_energy_and_motion": "Al 87%"}, {"frequency_cm-1": 194, "symmetry": "Ag", "kinetic_energy_and_motion": "Ca 51%, Al 49%"}, {"frequency_cm-1": 204, "symmetry": "B3g", "kinetic_energy_and_motion": "Ca 73%, Al 26%"}, {"frequency_cm-1": 220, "symmetry": "B1g", "kinetic_energy_and_motion": "Al 98%"}, {"frequency_cm-1": 237, "symmetry": "B1g", "kinetic_energy_and_motion": "Al 88%"}, {"frequency_cm-1": 239, "symmetry": "B2g", "kinetic_energy_and_motion": "Al 99%"}, {"frequency_cm-1": 247, "symmetry": "B2g", "kinetic_energy_and_motion": "Al 94%"}, {"frequency_cm-1": 249, "symmetry": "Ag", "kinetic_energy_and_motion": "Al 77%, Ca 23%"}, {"frequency_cm-1": 259, "symmetry": "Ag", "kinetic_energy_and_motion": "Al 100%"}, {"frequency_cm-1": 274, "symmetry": "B3g", "kinetic_energy_and_motion": "Al 97%"}, {"frequency_cm-1": 281, "symmetry": "B1g", "kinetic_energy_and_motion": "Al 67%, Ca 33%"}, {"frequency_cm-1": 289, "symmetry": "B3g", "kinetic_energy_and_motion": "Al 98%"}, {"frequency_cm-1": 293, "symmetry": "B3g", "kinetic_energy_and_motion": "Al 87%"}, {"frequency_cm-1": 303, "symmetry": "Ag", "kinetic_energy_and_motion": "Al 87%"}, {"frequency_cm-1": 308, "symmetry": "B1g", "kinetic_energy_and_motion": "Al 89%"}, {"frequency_cm-1": 323, "symmetry": "Ag", "kinetic_energy_and_motion": "Al 92%"}, {"frequency_cm-1": 324, "symmetry": "B3g", "kinetic_energy_and_motion": "Al 100%"}, {"frequency_cm-1": 326, "symmetry": "B2g", "kinetic_energy_and_motion": "Al 98%"}, {"frequency_cm-1": 327, "symmetry": "B1g", "kinetic_energy_and_motion": "Al 95%"}, {"frequency_cm-1": 327, "symmetry": "B2g", "kinetic_energy_and_motion": "Al 98%"}, {"frequency_cm-1": 343, "symmetry": "Ag", "kinetic_energy_and_motion": "Al 93%"}, {"frequency_cm-1": 345, "symmetry": "B2g", "kinetic_energy_and_motion": "Al 82%, Ca 18%"}, {"frequency_cm-1": 363, "symmetry": "B3g", "kinetic_energy_and_motion": "Al 96%"}, {"frequency_cm-1": 363, "symmetry": "Ag", "kinetic_energy_and_motion": "Al 99%"}, {"frequency_cm-1": 369, "symmetry": "B1g", "kinetic_energy_and_motion": "Al 97%"}, {"frequency_cm-1": 380, "symmetry": "Ag", "kinetic_energy_and_motion": "Al 95%"}, {"frequency_cm-1": 409, "symmetry": "B3g", "kinetic_energy_and_motion": "Al 100%"}], "optical_modes_by_where_symmetry_allows_them": {"Raman": "11Ag + 11B1g + 8B2g + 9B3g", "infrared": "11B1u + 13B2u + 10B3u", "neither Raman nor infrared": "8Au"}}, "structure": {"cell": {"a": 13.11, "b": 7.624, "c": 9.483}, "sites": [["Ca", "8g", 0.163, 0.1666, 0.25], ["Pt", "4a", 0, 0, 0], ["Pt", "8e", 0.329, 0, 0], ["Al", "4c", 0, 0.8689, 0.25], ["Al", "8f", 0, 0.3334, 0.0556], ["Al", "8g", 0.1023, 0.5578, 0.25], ["Al", "16h", 0.167, 0.1677, 0.5754]], "relaxed_in": "r²SCAN", "starting_structure": "a measured one from the Crystallography Open Database"}, "ground_state": {"method": "r²SCAN", "program": "dft", "energy_above_hull_meV_per_atom": 0, "magnetic_order": "none"}, "notes_on_the_results": {"notes": ["In r²SCAN the crystal has no gap, so any laser would be in resonance.", "A separate calculation of its harmonic spectrum, by frozen waves, found no imaginary mode at its own wavevectors."]}, "run_times": {"this_property": ["r²SCAN DFPT Γ-point phonons with their ground state (28 atoms, 192 k-points): 97 min on 16 vCPUs (Intel Xeon)."]}}